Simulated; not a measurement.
{"film": "amorphous In–Ga oxide (In:Ga = 1:2)", "defect": "one added H", "method": "Plane-wave PAW DFT in VASP 6.6.1, with the potentials In_d, Ga_d_GW, Zn, O and H, at 450 eV, in a periodic amorphous cell of about 72 metal atoms, made self-consistent at the one k-point (¼, ¼, ¼). Each run begins with a rough one in PBEsol, which in a charged cell gives a BRMIX warning, as it starts from neutral atoms. Every run is a single point at a structure that r²SCAN relaxed in our DFT code, in a cell that a learned potential had quenched. A defect's structure is a minimum from a search about one site. It needn't be the lowest there, nor its charge the stable one. The cell has one defect for about 100 O, and a uniform background cancels any charge. Its O are matched to the perfect film's by the least movement, which also names any vacant site, and a distance from the defect is from the nearest of that site and its H. r²SCAN and LAK are meta-GGAs, and HSE06 is a screened hybrid. A shift is a core electron's binding energy, as XPS sees it, less its element's mean in the perfect cell. An initial-state shift has no hole, and is that of the depth of r²SCAN's 1s level, for the metals too. A shift with the hole comes from the cost in total energy of taking an electron from one atom's O 1s, In 3d, Ga 2p or Zn 2p shell and out of the cell, while the valence electrons relax, without spin, and the atoms and the other core electrons are held. That cost less the 1s level's depth is set against its mean over eight O, or two atoms of that metal, drawn at random from the perfect cell, and the difference is added to the initial-state shift. A defect's cell is aligned with the perfect one on the levels of the half of the atoms that lie furthest from the defect. The atoms described are any hydroxyl's O, the nearest metal to any H on metal and, where electrons are trapped, the nearby metal or pair of metals whose spheres gain most s electrons in r²SCAN. Beside an H, those must also match the metals that hold the electrons in our DFT code. If that leaves no O or no metal, the most changed one is added, which is that within 4 Å whose 1s level the defect moves most, up or down. In, Ga and Zn count as bonded to O within 2.65, 2.35 and 2.5 Å, and to H within 2.45, 2.2 and 2.25, and H to O within 1.3.", "film's_making": "The film is modelled by 8 cubic, periodic and stoichiometric cells of 180 atoms, with no surface and no hydrogen of their own. A learned potential cooled each from a melt, at 10 K/ps from 1,900 to 700 K, at no pressure. r²SCAN relaxed the cells to zero pressure, though a cube keeps a shear stress of about 1 GPa, and aged them: it put a vacancy (neutral, and +2) or a proton at each O, or a hydride beside each metal atom, relaxed, undid that and relaxed again, and kept any form that was over 0.04 eV lower with no O–O or metal–metal bond. A wider search can still find lower ones. A sputtered or ALD film isn't made so, and its structure may differ.", "known_errors": "An initial-state shift can have the wrong sign beside a defect: in our first 450 or so defects, r²SCAN's hole added 0.4 to 1.0 eV at a hydroxyl, and took 0.3 to 1.0 eV from a metal with trapped electrons, 0.2 ± 0.1 from a hydride's metal and 0.1 ± 0.2 from an O beside a vacancy. Beside a charged defect that was alone, with no free carriers, the shifts would be roughly 0.2 eV higher for each positive charge and lower for each negative one, which can be 100% of them, and that isn't added. The few drawn atoms leave the zero of the shifts with a hole unsure by about 0.04 eV, or 8% of a shift of 0.5 eV. In five defects' cells, a cutoff of 600 eV or four k-points moved r²SCAN's shifts by at most 0.01 eV, or 2% of their mean size. Between gases, such shifts were within about 5% of those of PySCF with all electrons, though each metal had only two or three gases. No larger cell was tried, and no second code has repeated a film.", "lab_check": "Against hydroxyls' measured O 1s shifts in eight crystalline hydroxides and oxyhydroxides, r²SCAN's were 14% (0.16 eV) off on average, mostly too small, which passes our bar of 25%. LAK's and HSE06's were 12% off. In amorphous InGaZnO₄, ZnGa₂O₄ and ZnAl₂O₄, seven separations of O 1s from a metal's line, less the same in that metal's own oxide, were 92% (0.23 eV) off in r²SCAN, which misses that bar, though the sources themselves scatter by 0.1 to 0.3 eV. The shifts of metal–metal bonds in GaSe and InSe had the right sign and were 33% too small, but are too few for a test. No shift at a vacancy or a hydride was checked.", "series": "XPS shifts: added H atoms in amorphous In–Ga oxide (In:Ga = 1:2)", "cell": {"name": "cell 3, site 164", "atoms_with_no_defect": "In24 Ga48 O108", "side_Å": 12.97, "film's_density_g/cm³": 5.82}, "charge": "+1", "hydrogen_is": "a hydroxyl", "atoms_within_4_Å_of_the_defect_or_described_below,_by_their_numbers_in_this_cell,_xyz_in_Å": "H 180: 0.00 0.00 0.00; O 162: -0.68 0.32 0.67; O 107: 1.17 -0.37 -1.10; Ga 60: 0.59 0.85 2.10; O 125: 1.36 -0.92 1.79; Ga 68: 1.74 -1.70 0.03; In 23: -2.17 0.79 -0.82; O 179: -1.45 -1.13 -1.66; O 164: 1.98 2.08 0.41; Ga 64: -1.23 -2.63 -0.69; O 89: 0.37 -2.97 0.23; In 8: 0.51 0.12 -3.00; O 143: -1.13 1.42 -2.50; In 17: -2.15 -1.02 2.20; In 1: 2.96 0.83 -1.10; O 81: -0.63 0.10 3.40; O 145: -0.14 2.63 2.31; O 177: -2.34 -2.58 0.78; O 93: 3.47 -0.95 0.30; O 86: -2.65 2.42 0.49; O 168: -3.55 -0.01 0.77; O 172: -0.33 3.79 -0.45; Ga 38: -1.28 3.45 1.11; O 104: 2.12 1.63 -2.88; O 82: 2.32 1.29 2.94", "atoms": [{"line": "O 1s of atom 162", "is": "a hydroxyl's O", "neighbours_(and_how_many_O_each_metal_has)": "Ga at 1.98 Å (5 O), In at 2.16 Å (6 O), In at 2.51 Å (7 O); H at 1.002 Å", "from_the_defect_Å": 1.0, "in_the_perfect_film": "Ga at 1.91 Å (5 O), In at 2.07 Å (5 O), In at 2.15 Å (7 O)", "moved_from_there_Å": 0.34, "initial-state_shift_in_r²SCAN_eV": 0.4, "of_which_the_change_from_the_perfect_film_eV": 1.2, "shift_with_the_hole_eV": {"r²SCAN": 0.88, "LAK": 1.0, "HSE06": 0.87}}, {"line": "In 3d of atom 17", "is": "the most changed metal within 4 Å", "neighbours": "O at 2.11, 2.19, 2.19, 2.24, 2.24, 2.38 and 2.51 Å; nearest metal Ga at 3.19 Å", "from_the_defect_Å": 3.24, "in_the_perfect_film": "O at 2.14, 2.15, 2.19, 2.20, 2.27, 2.39 and 2.43 Å; nearest metal Ga at 3.19 Å", "moved_from_there_Å": 0.05, "initial-state_shift_in_r²SCAN_eV": 0.45, "of_which_the_change_from_the_perfect_film_eV": 0.47, "shift_with_the_hole_eV": {"r²SCAN": 0.42, "LAK": 0.45, "HSE06": 0.42}}], "other_atoms_within_4_Å": {"columns": "the atom (and its neighbours), its distance from the defect in Å, its initial-state shift in r²SCAN, and the change in that from the perfect film, in eV", "rows": ["O 107 (In2Ga) 1.65 -0.34 0.33", "Ga 60 (5 O) 2.34 -0.09 0.23", "O 125 (InGa2) 2.43 -0.70 -0.21", "Ga 68 (5 O, was 4 O) 2.43 -0.15 0.10", "In 23 (6 O, was 5 O) 2.45 0.24 0.23", "O 179 (In2Ga) 2.48 -0.23 0.05", "O 164 (InGa2) 2.90 -0.42 0.18", "Ga 64 (4 O) 2.98 0.04 0.03", "O 89 (InGa2) 3.00 0.25 -0.19", "In 8 (5 O) 3.05 -0.14 0.13", "O 143 (In3) 3.09 -0.34 0.07", "In 1 (6 O) 3.27 -0.51 0.14", "O 81 (In2Ga2) 3.46 -0.03 0.28", "O 145 (InGa2) 3.50 0.31 -0.01", "O 177 (InGa2) 3.57 0.08 0.18", "O 93 (In3Ga) 3.61 -0.16 0.06", "O 86 (InGa2) 3.63 0.07 0.09", "O 168 (In2Ga2) 3.64 0.28 0.31", "O 172 (Ga3) 3.83 0.37 0.02", "Ga 38 (4 O) 3.84 0.19 0.02", "O 104 (In2Ga) 3.92 -0.42 0.06", "O 82 (InGa3) 3.97 0.17 0.11"]}, "initial-state_shifts_in_r²SCAN_of_the_cell's_107_O_other_than_a_hydroxyl's": {"mean_change_from_the_perfect_film_of_the_15_within_4_Å_eV": 0.09, "greatest_eV": {"here": 1.03, "at_the_same_sites_in_the_perfect_film": 1.06}, "number_over_+0.8_eV": {"here": 1, "at_the_same_sites_in_the_perfect_film": 1}}, "rough_addition_to_the_shifts_beside_the_defect_if_it_were_alone,_with_no_background_or_free_carriers,_as_a_point_charge_in_the_film's_calculated_static_permittivity_eV": 0.2, "mean_seconds_for_one_hole_on_16_vCPUs,_with_the_last_two_starting_from_r²SCAN's_orbitals": {"the start in PBEsol": 228, "r²SCAN": 389, "LAK": 497, "HSE06": 2536}, "run_times": ["r²SCAN ground state, with core levels and field gradients, in VASP, 2 runs (180 to 181 atoms): 689 to 1,068 s each on 16 vCPUs (AMD EPYC, Intel Xeon).", "single points with a core hole in r²SCAN, then LAK, then HSE06, in VASP, 2 runs (181 atoms): 3,520 to 3,783 s each on 16 vCPUs (AMD EPYC, Intel Xeon).", "LAK ground state, with core levels and field gradients, in VASP (181 atoms): 814 s on 16 vCPUs (Intel Xeon).", "HSE06 ground state, with core levels and field gradients, in VASP (181 atoms): 3,327 s on 16 vCPUs (Intel Xeon)."]}